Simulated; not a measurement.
{"formula": "CaMnO3", "space_group": "Pnma", "property": "lattice thermal conductivity", "of": {"temperature_K": 300}, "method": {"name": "the phonons' Boltzmann equation with three-phonon, four-phonon and isotope scattering but none by spins, and wave-like tunnelling between branches, on forces from r²SCAN+U", "program": "The DFT code, phono3py 4.13 and FourPhonon 1.3, with our own scripts for the force constants", "known_error": "In our test of r²SCAN near 300 K on 44 crystals that are bonded in three dimensions, it lay typically 13% above single crystals' measured values and 50% above polycrystals', and one in ten was off by a factor of 2. None of those was a metal or a magnet, or held hydrogen."}, "notes": ["The crystal is taken as perfectly ordered, and any mixing of its elements on one kind of site, as in a solid solution, would usually lower the conductivity, and greatly if their masses differ widely.", "The conductivity is a mean over directions, for the perfect lattice as it is at 0 K, whether or not that survives to this temperature.", "The force constants were fitted to the forces in 70 randomly displaced supercells, with Born charges found by perturbation theory with PBEsol+U, on the crystal as relaxed in that, with a U of 3.9 eV on Mn.", "The forces are those of the antiferromagnetic state that was calculated, at 0 K. Heat that the spins carry is left out, and so is their scattering of phonons. That scattering would lower the lattice's part, above all where the spins are disordered. In our test at 300 K, MnF₂, MnO and MnTe, and NiO and Fe₂O₃ with a U, came out at 0.7 to 1.4 times their measured conductivities, but Cr₂O₃ at 3.4 times.", "The strongest bonds set the cubic forces' share, which says little of a loosely held atom.", "The carriers' medians are weighted by the heat that each mode carries, and that of the free path needn't be the product of the other two. These medians follow whichever modes still carry the heat, so more scattering can raise them.", "Branches are counted from the lowest at each wavevector.", "The phonons' mesh has 315 wavevectors, and a listed mode's share of the heat is that of all its equivalent wavevectors together. The modes nearest Γ also stand for the longer waves that the mesh misses, so their shares, and those of the lowest frequencies, depend on the mesh.", "Tunnelling between branches is in the conductivity, and is left out of the shares of the heat and of the medians.", "The grains' walls are taken to scatter every phonon. The values by axis within one grain have the bulk crystal's tunnelling.", "An element's sites are numbered in the order in which the structure lists them.", "The heat capacity and the diffusivity too are the vibrations' alone.", "Wavevectors q are in the reciprocal axes of the conventional cell.", "The remaining notes are on the crystal's structure and ground state.", "In our tests on oxides, the gap in r²SCAN with a U missed measured ones by 0.5 eV on average, and was about as often too wide as too narrow.", "r²SCAN+U can choose the wrong magnetic order, or give one to a crystal that really has none."], "values": {"conductivity_W_per_m_K": 8.8, "conductivity_by_axis_W_per_m_K": {"a": 9.0, "b": 8.9, "c": 8.5}, "isotopically_pure_conductivity_W_per_m_K": 8.9, "conductivity_in_100_nm_grains_W_per_m_K": 6.1, "conductivity_by_axis_within_one_100_nm_grain_W_per_m_K": {"a": 6.3, "b": 6.3, "c": 5.9}, "frequency_below_which_heat_is_carried_in_100_nm_grains_cm-1": {"50%": 122, "90%": 330}, "percent_of_heat_by_the_lowest_three_branches_in_100_nm_grains": 60, "lattice_thermal_diffusivity_mm2_per_s": 2.9, "isochoric_heat_capacity_MJ_per_m3_K": 3.07, "heat_carriers": {"median_free_path_nm": 41, "median_speed_km_per_s": 4.3, "median_lifetime_ps": 7.8, "percent_of_heat_capacity_that_carries_half_the_heat": 0.67}, "frequency_below_which_heat_is_carried_cm-1": {"50%": 99, "90%": 295}, "percent_of_heat_by_frequency_cm-1": {"0 to 100": 52, "100 to 150": 23, "150 to 200": 6, "200 to 250": 6, "250 to 300": 5, "300 to 350": 4, "350 to 400": 2, "over 400": 4}, "percent_of_heat_by_branch": {"1": 21, "2": 23, "3": 28, "4": 2, "5": 2, "6": 1, "7 to 60": 23}, "modes_that_carry_the_most_heat": [{"branch": 3, "at": "q = (0, 0, 1/9)", "equivalent_wavevectors": 2, "frequency_cm-1": 60, "speed_km_per_s": 8.3, "lifetime_ps": 31, "percent_of_heat": 4.7}, {"branch": 3, "at": "q = (1/7, 1/5, 0)", "equivalent_wavevectors": 4, "frequency_cm-1": 109, "speed_km_per_s": 8.0, "lifetime_ps": 12, "percent_of_heat": 3.9}, {"branch": 3, "at": "q = (1/7, 0, 0)", "equivalent_wavevectors": 2, "frequency_cm-1": 73, "speed_km_per_s": 7.7, "lifetime_ps": 19, "percent_of_heat": 3.5}, {"branch": 3, "at": "q = (1/7, 1/5, 1/9)", "equivalent_wavevectors": 8, "frequency_cm-1": 124, "speed_km_per_s": 7.5, "lifetime_ps": 6.7, "percent_of_heat": 3.3}, {"branch": 3, "at": "q = (0, 1/5, 1/9)", "equivalent_wavevectors": 4, "frequency_cm-1": 99, "speed_km_per_s": 8.3, "lifetime_ps": 9.8, "percent_of_heat": 3.3}, {"branch": 3, "at": "q = (0, 1/5, 0)", "equivalent_wavevectors": 2, "frequency_cm-1": 77, "speed_km_per_s": 8.3, "lifetime_ps": 13, "percent_of_heat": 2.8}, {"branch": 1, "at": "q = (1/7, 0, 1/9)", "equivalent_wavevectors": 4, "frequency_cm-1": 51, "speed_km_per_s": 4.2, "lifetime_ps": 27, "percent_of_heat": 2.5}, {"branch": 3, "at": "q = (1/7, 0, 1/9)", "equivalent_wavevectors": 4, "frequency_cm-1": 96, "speed_km_per_s": 7.6, "lifetime_ps": 8.0, "percent_of_heat": 2.3}], "heat_capacity_weighted_anharmonic_linewidth_percent_of_frequency": 1.6, "cubic_forces_at_classical_thermal_displacements_percent_of_harmonic": 14, "four_phonon_percent_of_heat_carrying_phonons_scattering": 7, "tunnelling_percent_of_conductivity": 8}, "measured": ["Measured: thermal conductivity 3.5 W/(m K) (orthorhombic perovskite, undoped, approximate).", "Measured: thermal conductivity 4.15 W/(m K) (295 K).", "Measured: thermal conductivity 3.5 W/(m K) (polycrystal, 295 K)."], "structure": {"cell": {"a": 5.281, "b": 7.433, "c": 5.248}, "sites": [["Ca", "4c", 0.0381, 0.25, 0.4929], ["Mn", "4a", 0, 0, 0], ["O", "4c", 0.4879, 0.25, 0.5697], ["O", "8d", 0.2121, 0.5361, 0.7112]], "relaxed_in": "r²SCAN+U (U = 1.7 eV on Mn)", "starting_structure": "a calculated one from the Materials Project"}, "ground_state": {"method": "r²SCAN+U", "program": "dft", "energy_above_hull_meV_per_atom": 12, "magnetic_order": "antiferromagnetic"}, "notes_on_the_results": {"notes": ["The conductivity would be 7% higher without four-phonon scattering, and unchanged in the relaxation-time approximation.", "Our own correction for the longest sound waves, which phono3py's mesh samples poorly, gives 16% of the conductivity.", "Tunnelling isn't calculated again for the mean values without four-phonon scattering, with one isotope of each element and in grains, but is held at 0.66 W/(m K).", "By the fitted force constants, the lowest optical mode at Γ is 153 cm⁻¹, with 53% of its kinetic energy on Ca, 25% on O (25% on O2) and 22% on Mn; and the lowest mode of the waves that double the cell, at q = (0, 1/2, 0), is 106 cm⁻¹, moving the atoms mostly along c, with 37% of its kinetic energy on Mn, 32% on Ca and 31% on O (22% on O2).", "A separate calculation of its harmonic spectrum, by frozen waves, found no imaginary mode at its own wavevectors."]}, "run_times": {"this_property": ["Drawing of randomly displaced supercells: 3 s on 4 vCPUs (Intel Xeon).", "r²SCAN+U single point, 74 runs (spin-polarised): from 24 s (60 atoms, 12 k-points) to 2.2 min (100 atoms, 18 k-points) on 16 vCPUs (AMD EPYC), summing to 65 min.", "PBEsol+U single point (20 atoms, 54 k-points, spin-polarised): 15 s on 4 vCPUs (AMD EPYC).", "PBEsol+U single point (20 atoms, 200 k-points, spin-polarised): 15 s on 16 vCPUs (AMD EPYC).", "PBEsol+U relaxation (20 atoms, 54 k-points, spin-polarised, 5 steps): 10 s on 16 vCPUs (AMD EPYC).", "PBEsol+U single point with band energies, 4 runs (20 atoms, 200 k-points, spin-polarised): from 13 s (bands at 6 k-points) to 24 s (bands at 105 k-points) on 16 vCPUs (AMD EPYC), summing to 76 s.", "PBEsol+U DFPT permittivity and Born charges with their ground state (20 atoms, 120 k-points, 800-point k-mesh for the field's response in a reduced basis, spin-polarised): 5.9 min on 32 vCPUs (AMD EPYC).", "phono3py and FourPhonon, phonon Boltzmann transport with three-phonon scattering and randomly sampled four-phonon processes, after a fit of force constants to given forces (20 atoms, 315 three-phonon q-points): 4.9 min on 16 vCPUs (Intel Xeon).", "Together these used 22 vCPU-hours."]}}